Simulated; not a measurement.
{"formula": "KC4O3SF9", "space_group": "P-1", "property": "band gap under pressure", "method": {"name": "r²SCAN+rVV10, from cells of slightly less and more volume with the shape and atoms relaxed, at 0 K", "program": "dft", "known_error": "In our tests of r²SCAN on nine mostly stiff crystals without moments, the gap's dE/d ln V was on average 1.0 eV from the measured one and its dE/dP 7 meV per GPa, though a soft crystal's error per GPa can be many times that."}, "notes": ["Its molecules, chains or layers are only weakly bound to one another, so the modulus, and any slope per GPa, is rough.", "The remaining notes are on the crystal's structure and ground state.", "The gap of a halide in r²SCAN+rVV10 is typically 25 to 35% too narrow, by our tests."], "caution": "Some of these results are doubtful; see the notes after them.", "values": {"gap_slope_with_pressure_meV_per_GPa": -25.5, "gap_slope_with_log_volume_eV": 0.46, "least_direct_gap_slope_with_log_volume_eV": 0.46, "hydrostatic_bulk_modulus_GPa": 18.1}, "structure": {"cell": {"a": 4.98, "b": 5.441, "c": 16.671, "alpha": 83.07, "beta": 86.18, "gamma": 87.32}, "sites": [["K", "2i", 0.0261, 0.2513, 0.0834], ["C", "2i", 0.32, 0.798, 0.4253], ["C", "2i", 0.3138, 0.6392, 0.354], ["C", "2i", 0.3846, 0.7843, 0.2694], ["C", "2i", 0.4774, 0.614, 0.2039], ["O", "2i", 0.1906, 0.7551, 0.0789], ["O", "2i", 0.3406, 0.3848, 0.9454], ["O", "2i", 0.4481, 0.9809, 0.8974], ["S", "2i", 0.4702, 0.7685, 0.0979], ["F", "2i", 0.0649, 0.5532, 0.3549], ["F", "2i", 0.1737, 0.0082, 0.4101], ["F", "2i", 0.1621, 0.9184, 0.2457], ["F", "2i", 0.2162, 0.6704, 0.4924], ["F", "2i", 0.2691, 0.4729, 0.7833], ["F", "2i", 0.3151, 0.4181, 0.2119], ["F", "2i", 0.4182, 0.0602, 0.7238], ["F", "2i", 0.4279, 0.1491, 0.563], ["F", "2i", 0.5089, 0.5535, 0.6325]], "relaxed_in": "r²SCAN+rVV10", "starting_structure": "a measured one from the Crystallography Open Database"}, "ground_state": {"method": "r²SCAN+rVV10", "program": "dft", "energy_above_hull_meV_per_atom": 148, "band_gap_eV": 6.28, "magnetic_order": "none"}, "notes_on_the_results": {"notes": ["With 2% less and more volume (steps of 0.02 in ln V), and the shape and atoms relaxed, the pressure changes by +0.39 and −0.33 GPa, which is a bulk modulus of 18.1 GPa. Each 1% of volume changes a by 0.36%, b by 0.35% and c by 0.27%, and the angles too.", "The r²SCAN+rVV10 gap changes by −11 meV when squeezed and by +8 meV when stretched, so dE/d ln V is 0.46 eV and dE/dP is −25.5 meV per GPa.", "The gap stays direct, so the least direct gap has nearly the same slope.", "A slope of under 1 eV in the volume is within the method's error, so even its sign is unsure.", "The remaining notes are on the crystal's structure and ground state.", "Its volume ends 6% smaller than in the measured structure from which it began. The calculation leaves out thermal and zero-point expansion."]}, "run_times": {"this_property": ["r²SCAN+rVV10 relaxation in a fixed cell, 11 runs (36 atoms, 98 k-points): from 33 s (1 step) to 1.8 min (7 steps) on 16 vCPUs, summing to 14 min.", "r²SCAN+rVV10 single point with band energies, 3 runs (36 atoms, 24 k-points, bands at 49 k-points): 16 to 25 s each on 16 vCPUs (AMD EPYC), summing to 61 s.", "Together these used 3.9 vCPU-hours."]}}